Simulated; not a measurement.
{"formula": "Mg3PdSn", "space_group": "Pmma", "property": "orbital make-up of the electronic states", "method": {"name": "r²SCAN, with Löwdin's projections of the states", "program": "our DFT code", "known_error": "In our tests on 61 crystals, our DFT code and VASP agreed within 0.05 eV on a centre and 1 point on a share nine times in ten, but another choice of orbitals often changes a share by 10 to 60% of itself, and typically moves a centre by 0.1 eV, or by 0.3 for an early metal's d and 0.7 for a metal's p."}, "notes": ["Our DFT code projects the states on free atoms' orbitals, made orthogonal by Löwdin's method, and our own script averages over energy, so counts and shares are approximate.", "A shell's centre is the mean energy of the middle 80% of its filled states, over all its element's atoms, and its marks are the means around their 10% and 90% points. Its count includes its share of the bonds, so a formally empty shell has one too.", "Energies are from the Fermi level, and states are counted down to −12 eV, or −17 for Sn 5s and Sn 5p. A shell may have gaps between its marks, so its centre is a mean and needn't be a level. Weight in a distant band can pull a mark far out, and the centre too.", "Densities of states are of both spins, and are converged to about 5%, except beside narrow peaks and in dips. Those at the Fermi level are averaged over about 0.1 eV, so beside a steep edge they take in its tail.", "These states are calculated without spin–orbit coupling, which would split Sn 5p."], "caution": "Some of these results are doubtful; see the notes after them.", "structure": {"cell": {"a": 8.779, "b": 3.063, "c": 7.669}, "sites": [["Mg", "2e", 0.25, 0, 0.0651], ["Mg", "4i", 0.046, 0, 0.7114], ["Pd", "2b", 0, 0.5, 0], ["Sn", "2f", 0.25, 0.5, 0.4464]], "relaxed_in": "r²SCAN", "starting_structure": "a calculated one from the Alexandria database"}, "values": {"filled_shells": {"Pd 4d": {"electrons_per_atom": 9.7, "centre_eV": -3.38, "lower_mark_eV": -4.3, "upper_mark_eV": -2.5}, "Sn 5s": {"electrons_per_atom": 1.7, "centre_eV": -7.39, "lower_mark_eV": -9.8, "upper_mark_eV": -2.5}, "Sn 5p": {"electrons_per_atom": 3.7, "centre_eV": -2.95, "lower_mark_eV": -6.4, "upper_mark_eV": -0.7}}, "states_at_the_fermi_level_per_eV_per_atom": 0.28, "mean_states_per_eV_per_atom_in_ranges_from_the_fermi_level": {"−1.5 to 0 eV": 0.32, "−0.3 to 0 eV": 0.25, "0 to 0.3 eV": 0.29, "0 to 1.5 eV": 0.35}, "shares_at_the_fermi_level_percent": {"Sn 5p": 30, "Pd 4d": 6, "Sn 5s": 4, "the rest": 59}, "states_at_the_fermi_level_per_eV_per_atom_of_its_element": {"Pd 4d": 0.083, "Sn 5s": 0.063, "Sn 5p": 0.43}}, "ground_state": {"method": "r²SCAN", "program": "our DFT code", "energy_above_hull_meV_per_atom": 95, "magnetic_order": "none"}, "notes_on_the_results": {"notes": ["Within 1.5 eV of the Fermi level the density of states, per eV and atom and averaged over about 0.1 eV, is highest (0.43) at the upper end of that range. Within 1.5 eV of the Fermi level it is lowest (0.24) at −0.20 eV.", "The rest of the states lies in shells that aren't named, such as most elements' outer s, or in no orbital, as between the atoms. At the Fermi level it is so large that the named shells are a poor description. Most metals' empty p shells aren't projected on, so their neighbours' counts and shares take in part of that weight."]}, "run_times": {"this_property": ["Our DFT code, r²SCAN single point with density of states (10 atoms, 240 k-points, 1,512-point k-mesh for the density of states): 32 s on 16 vCPUs (Intel Xeon)."]}}